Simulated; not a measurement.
{"formula": "As4S3", "space_group": "Pnma", "property": "relaxed structure and ground state", "method": {"name": "rev-vdW-DF2", "program": "VASP 6.6.1", "in_general": "The crystal is relaxed with density functional theory in VASP, a plane-wave PAW code, using rev-vdW-DF2, a nonlocal van der Waals functional, with spin. DFT starts from a learned potential's guess (PET-MAD or PET-OMat) where that lies near the starting structure, and from the starting structure too where the guess goes far. A few collinear magnetic orders are tried wherever a moment survives, and the relaxation keeps the starting symmetry unless such an order lowers it. All this is at 0 K, for perfectly ordered crystals, without zero-point energy, spin–orbit coupling or a Hubbard U. VASP gives the energies, forces and stresses, and our own optimiser moves the atoms and the cell, with the stress corrected for the finite cutoff.", "caveats": ["Another known form has the same space group, so a measurement may be of that."]}, "structure": {"cell": {"a": 9.034, "b": 7.965, "c": 10.227}, "sites": [["As", "4c", 0.03, 0.25, 0.0747], ["As", "4c", 0.159, 0.25, 0.5594], ["As", "8d", 0.1425, 0.5911, 0.7772], ["S", "4c", 0.4038, 0.25, 0.6137], ["S", "8d", 0.1673, 0.0359, 0.4119]], "relaxed_in": "rev-vdW-DF2", "starting_structure": "a measured one from the Crystallography Open Database", "before_relaxation": {"space_group": "Pnma", "cell": {"a": 9.12, "b": 7.99, "c": 10.1}, "sites": [["As", "4c", 0.0188, 0.25, 0.0697], ["As", "4c", 0.1575, 0.25, 0.5587], ["As", "8d", 0.1466, 0.5966, 0.7838], ["S", "4c", 0.3921, 0.25, 0.617], ["S", "8d", 0.1674, 0.0402, 0.4149]]}}, "values": {"volume_Å3_per_atom": 26.28, "density_g_per_cm3": 3.57, "formation_energy_eV_per_atom": -0.105, "band_gap_eV": 1.76, "least_direct_gap_eV": 1.76, "magnetic_order": "none"}, "measured": ["Measured at an unlisted temperature: a = 9.120 Å, b = 7.990 Å and c = 10.100 Å (Journal of the Chemical Society A: Inorganic, Physical, Theoretical, page 1800, 1970; COD 9012835). The relaxed volume is the same. In the measured cell, the relaxed fractional coordinates put every atom within 0.12 Å of its measured place. One As atom's 2 nearest As in the measured crystal lie at a mean of 2.45 Å, and in the relaxed one the same atoms lie at a mean of 2.52 Å. Either the calculation or the measurement may be at fault, since published coordinates are often much less sure than the cell."], "notes_on_the_results": {"notes": ["Relaxed As₄S₃: space group Pnma, 28 atoms in the primitive cell, 26.28 Å³ per atom, 3.57 g/cm³", "Neighbours: As1 has 1 S at 2.24 Å and 2 As at 2.52 Å. As2 has 3 S at 2.28 Å [AsS₃ trigonal pyramid]. As3 has 1 S at 2.25 Å and 2 As at 2.52 and 2.53 Å. S1 has 2 As at 2.24 and 2.28 Å (107° apart). S2 has 2 As at 2.25 and 2.28 Å (107° apart).", "The strongest bonds, judged by their lengths, form separate As₄S₃ groups, and the shortest contact between those is As–S at 3.43 Å.", "DFT ends in this structure both from the starting structure and from a learned potential's guess.", "Formation energy: −0.105 eV per atom, from grey As (space group R-3m) and orthorhombic S₈ (space group Fddd).", "Magnetism: no moments survive from a start with parallel spins.", "Band gap (rev-vdW-DF2): 1.76 eV, direct, at Γ."]}, "run_times": {"this_calculation": ["VASP, rev-vdW-DF2 single point, 2 runs (28 atoms, 8 k-points, spin-polarised, light settings): 95 s to 1.9 min each on 32 vCPUs (Intel Xeon).", "The learned potential PET-OMat, finite-difference Hessian to precondition DFT's relaxation, 4 runs (28 atoms): 12 to 15 s each on 4 vCPUs (AMD EPYC), summing to 53 s.", "VASP, rev-vdW-DF2 relaxation, 4 runs (28 atoms): from 4.5 min (8 k-points, 3 steps) to 15 min (8 k-points, 10 steps) on 32 vCPUs (AMD EPYC), summing to 32 min.", "VASP, rev-vdW-DF2 single point with band energies (28 atoms, 3×3×3 k-mesh, bands at 51 k-points): 5.7 min on 32 vCPUs (AMD EPYC).", "Together these used 22 vCPU-hours."]}}